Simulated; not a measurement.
{"series": "recombinative desorption, as the site changes (reaction: CH₃* + H* → CH₄(g); crystal: Si; face: (001)-2×1; cover of the other sites: H; site's atoms: Ge and Ge)", "what_changes": "the site", "about": "These values are gathered from the members' own records, and the series may have further members that aren't given here. A pair of members is compared in the methods that have both. The methods disagree on it if two put it in opposite orders, each by more than any stated margin, and it's otherwise too close to tell if one is within that margin. Signs are counted likewise. A percentage is null where the mean size is within the margin. Agreement between methods doesn't show that they're right.", "quantities": [{"quantity": "the barrier from the lowest earlier minimum on the surface to the saddle, in eV", "methods_and_checks": ["Plane-wave PAW DFT on slabs in the DFT code, with no zero-point terms. A learned potential proposed the structures, r²SCAN+rVV10 converged them, and any other method is a single point on those. This sort of step missed our check against measurements. Against 6 measured barriers to the desorption of H₂ from Si, Ge and diamond, and of HCl and HBr from Ge, with zero-point terms added and the lowest of our mechanisms for each, r²SCAN+rVV10 was off by 0.33 eV on average (15% of their mean size), and too high in 4. On the same structures the error was 0.34 eV (15%) in HSE06-D3(BJ), 0.43 eV (19%) in rev-vdW-DF2, 0.49 eV (21%) in RPBE. Of 8 differences over 0.3 eV between those cases, r²SCAN+rVV10 had the right sign in 8, and was off by 0.63 eV (39%) on average. Most of the references rest on desorption peaks with an assumed prefactor, and are uncertain by about 15%. The largest misses, on diamond, are each for one mechanism. RPBE has no dispersion term, so can put a state that dispersion binds, as it does a large adsorbed molecule, far too high. The methods' agreement is therefore also counted without it. A value “on a cluster” is a hybrid's on the slab, corrected to the named method on a cluster that is cut from it, and so isn't independent of that hybrid's."], "members": [{"member": "at facing atoms of two dimer rows (Ge–CH₃ and Ge–H)", "note": "Its own record lists a doubt.", "r²SCAN+rVV10": 2.27, "HSE06-D3(BJ)": 2.43, "rev-vdW-DF2": 2.04, "RPBE": 2.23, "ωB97M-V on a cluster": 2.97}, {"member": "at neighbouring atoms of two dimers in one row (Ge–CH₃ and Ge–H)", "note": "Its own record lists a doubt.", "r²SCAN+rVV10": 2.52, "CCSD(T) on a cluster": 2.87, "HSE06-D3(BJ)": 2.6, "rev-vdW-DF2": 2.28, "RPBE": 2.33, "ωB97M-V on a cluster": 2.89}, {"member": "at the two atoms of one dimer (Ge–CH₃ and Ge–H)", "r²SCAN+rVV10": 2.47, "CCSD(T) on a cluster": 2.74, "HSE06-D3(BJ)": 2.51, "rev-vdW-DF2": 2.26, "RPBE": 2.3, "ωB97M-V": 2.8}], "agreement": {"margin": 0.03, "all methods but RPBE and ωB97M-V on a cluster and CCSD(T) on a cluster": {"on_each_member's_sign": {"agree": 3, "disagree": 0}, "on_each_pair's_order": {"agree": 2, "disagree": 0, "too_close_to_tell": 1}}, "all methods": {"on_each_member's_sign": {"agree": 3, "disagree": 0}, "on_each_pair's_order": {"agree": 1, "disagree": 1, "too_close_to_tell": 1}}, "HSE06-D3(BJ) against r²SCAN+rVV10": {"on_each_member's_sign": {"agree": 3, "disagree": 0}, "on_each_pair's_order": {"agree": 3, "disagree": 0}, "mean_difference": 0.0933, "mean_absolute_difference_as_percent_of_the_mean_size": 3.9, "mean_absolute_difference_in_changes_between_members_as_percent_of_their_mean_size": 48.0}, "rev-vdW-DF2 against r²SCAN+rVV10": {"on_each_member's_sign": {"agree": 3, "disagree": 0}, "on_each_pair's_order": {"agree": 2, "disagree": 0, "too_close_to_tell": 1}, "mean_difference": -0.227, "mean_absolute_difference_as_percent_of_the_mean_size": 9.4, "mean_absolute_difference_in_changes_between_members_as_percent_of_their_mean_size": 12.0}, "RPBE against r²SCAN+rVV10": {"on_each_member's_sign": {"agree": 3, "disagree": 0}, "on_each_pair's_order": {"agree": 2, "disagree": 0, "too_close_to_tell": 1}, "mean_difference": -0.133, "mean_absolute_difference_as_percent_of_the_mean_size": 5.5, "mean_absolute_difference_in_changes_between_members_as_percent_of_their_mean_size": 60.0}, "ωB97M-V on a cluster against r²SCAN+rVV10": {"on_each_member's_sign": {"agree": 2, "disagree": 0}, "on_each_pair's_order": {"agree": 0, "disagree": 1}, "mean_difference": 0.535, "mean_absolute_difference_as_percent_of_the_mean_size": 22.3, "mean_absolute_difference_in_changes_between_members_as_percent_of_their_mean_size": 132.0}, "CCSD(T) on a cluster against r²SCAN+rVV10": {"on_each_member's_sign": {"agree": 2, "disagree": 0}, "on_each_pair's_order": {"agree": 1, "disagree": 0}, "mean_difference": 0.31, "mean_absolute_difference_as_percent_of_the_mean_size": 12.4, "mean_absolute_difference_in_changes_between_members_as_percent_of_their_mean_size": 160.0}}}, {"quantity": "the largest rise on the whole way from the reactants to the products, any desorption included, in eV", "methods_and_checks": ["Plane-wave PAW DFT on slabs in the DFT code, with no zero-point terms. A learned potential proposed the structures, r²SCAN+rVV10 converged them, and any other method is a single point on those. This sort of step missed our check against measurements. Against 6 measured barriers to the desorption of H₂ from Si, Ge and diamond, and of HCl and HBr from Ge, with zero-point terms added and the lowest of our mechanisms for each, r²SCAN+rVV10 was off by 0.33 eV on average (15% of their mean size), and too high in 4. On the same structures the error was 0.34 eV (15%) in HSE06-D3(BJ), 0.43 eV (19%) in rev-vdW-DF2, 0.49 eV (21%) in RPBE. Of 8 differences over 0.3 eV between those cases, r²SCAN+rVV10 had the right sign in 8, and was off by 0.63 eV (39%) on average. Most of the references rest on desorption peaks with an assumed prefactor, and are uncertain by about 15%. The largest misses, on diamond, are each for one mechanism. RPBE has no dispersion term, so can put a state that dispersion binds, as it does a large adsorbed molecule, far too high. The methods' agreement is therefore also counted without it. A value “on a cluster” is a hybrid's on the slab, corrected to the named method on a cluster that is cut from it, and so isn't independent of that hybrid's."], "members": [{"member": "at facing atoms of two dimer rows (Ge–CH₃ and Ge–H)", "note": "Its own record lists a doubt.", "r²SCAN+rVV10": 2.27, "HSE06-D3(BJ)": 2.43, "rev-vdW-DF2": 2.04, "RPBE": 2.23, "ωB97M-V on a cluster": 2.97}, {"member": "at neighbouring atoms of two dimers in one row (Ge–CH₃ and Ge–H)", "note": "Its own record lists a doubt.", "r²SCAN+rVV10": 2.52, "CCSD(T) on a cluster": 2.87, "HSE06-D3(BJ)": 2.6, "rev-vdW-DF2": 2.28, "RPBE": 2.33, "ωB97M-V on a cluster": 2.89}, {"member": "at the two atoms of one dimer (Ge–CH₃ and Ge–H)", "r²SCAN+rVV10": 2.47, "CCSD(T) on a cluster": 2.74, "HSE06-D3(BJ)": 2.51, "rev-vdW-DF2": 2.26, "RPBE": 2.3, "ωB97M-V": 2.8}], "agreement": {"margin": 0.03, "all methods but RPBE and ωB97M-V on a cluster and CCSD(T) on a cluster": {"on_each_member's_sign": {"agree": 3, "disagree": 0}, "on_each_pair's_order": {"agree": 2, "disagree": 0, "too_close_to_tell": 1}}, "all methods": {"on_each_member's_sign": {"agree": 3, "disagree": 0}, "on_each_pair's_order": {"agree": 1, "disagree": 1, "too_close_to_tell": 1}}, "HSE06-D3(BJ) against r²SCAN+rVV10": {"on_each_member's_sign": {"agree": 3, "disagree": 0}, "on_each_pair's_order": {"agree": 3, "disagree": 0}, "mean_difference": 0.0933, "mean_absolute_difference_as_percent_of_the_mean_size": 3.9, "mean_absolute_difference_in_changes_between_members_as_percent_of_their_mean_size": 48.0}, "rev-vdW-DF2 against r²SCAN+rVV10": {"on_each_member's_sign": {"agree": 3, "disagree": 0}, "on_each_pair's_order": {"agree": 2, "disagree": 0, "too_close_to_tell": 1}, "mean_difference": -0.227, "mean_absolute_difference_as_percent_of_the_mean_size": 9.4, "mean_absolute_difference_in_changes_between_members_as_percent_of_their_mean_size": 12.0}, "RPBE against r²SCAN+rVV10": {"on_each_member's_sign": {"agree": 3, "disagree": 0}, "on_each_pair's_order": {"agree": 2, "disagree": 0, "too_close_to_tell": 1}, "mean_difference": -0.133, "mean_absolute_difference_as_percent_of_the_mean_size": 5.5, "mean_absolute_difference_in_changes_between_members_as_percent_of_their_mean_size": 60.0}, "ωB97M-V on a cluster against r²SCAN+rVV10": {"on_each_member's_sign": {"agree": 2, "disagree": 0}, "on_each_pair's_order": {"agree": 0, "disagree": 1}, "mean_difference": 0.535, "mean_absolute_difference_as_percent_of_the_mean_size": 22.3, "mean_absolute_difference_in_changes_between_members_as_percent_of_their_mean_size": 132.0}, "CCSD(T) on a cluster against r²SCAN+rVV10": {"on_each_member's_sign": {"agree": 2, "disagree": 0}, "on_each_pair's_order": {"agree": 1, "disagree": 0}, "mean_difference": 0.31, "mean_absolute_difference_as_percent_of_the_mean_size": 12.4, "mean_absolute_difference_in_changes_between_members_as_percent_of_their_mean_size": 160.0}}}, {"quantity": "the reaction energy, in eV", "methods_and_checks": ["Plane-wave PAW DFT on slabs in the DFT code, with no zero-point terms. A learned potential proposed the structures, r²SCAN+rVV10 converged them, and any other method is a single point on those. This sort of step missed our check against measurements. Against 6 measured barriers to the desorption of H₂ from Si, Ge and diamond, and of HCl and HBr from Ge, with zero-point terms added and the lowest of our mechanisms for each, r²SCAN+rVV10 was off by 0.33 eV on average (15% of their mean size), and too high in 4. On the same structures the error was 0.34 eV (15%) in HSE06-D3(BJ), 0.43 eV (19%) in rev-vdW-DF2, 0.49 eV (21%) in RPBE. Of 8 differences over 0.3 eV between those cases, r²SCAN+rVV10 had the right sign in 8, and was off by 0.63 eV (39%) on average. Most of the references rest on desorption peaks with an assumed prefactor, and are uncertain by about 15%. The largest misses, on diamond, are each for one mechanism. RPBE has no dispersion term, so can put a state that dispersion binds, as it does a large adsorbed molecule, far too high. The methods' agreement is therefore also counted without it. A value “on a cluster” is a hybrid's on the slab, corrected to the named method on a cluster that is cut from it, and so isn't independent of that hybrid's."], "members": [{"member": "at facing atoms of two dimer rows (Ge–CH₃ and Ge–H)", "note": "Its own record lists a doubt.", "r²SCAN+rVV10": 1.36, "HSE06-D3(BJ)": 1.41, "rev-vdW-DF2": 1.29, "RPBE": 0.94}, {"member": "at neighbouring atoms of two dimers in one row (Ge–CH₃ and Ge–H)", "note": "Its own record lists a doubt.", "r²SCAN+rVV10": 1.31, "HSE06-D3(BJ)": 1.37, "rev-vdW-DF2": 1.19, "RPBE": 0.87}, {"member": "at the two atoms of one dimer (Ge–CH₃ and Ge–H)", "r²SCAN+rVV10": 1.18, "CCSD(T) on a cluster": 1.26, "HSE06-D3(BJ)": 1.18, "rev-vdW-DF2": 0.87, "RPBE": 0.54, "ωB97M-V": 1.32}], "agreement": {"margin": 0.03, "all methods but RPBE and CCSD(T) on a cluster": {"on_each_member's_sign": {"agree": 3, "disagree": 0}, "on_each_pair's_order": {"agree": 3, "disagree": 0}}, "all methods": {"on_each_member's_sign": {"agree": 3, "disagree": 0}, "on_each_pair's_order": {"agree": 3, "disagree": 0}}, "HSE06-D3(BJ) against r²SCAN+rVV10": {"on_each_member's_sign": {"agree": 3, "disagree": 0}, "on_each_pair's_order": {"agree": 3, "disagree": 0}, "mean_difference": 0.0367, "mean_absolute_difference_as_percent_of_the_mean_size": 2.9, "mean_absolute_difference_in_changes_between_members_as_percent_of_their_mean_size": 33.3}, "rev-vdW-DF2 against r²SCAN+rVV10": {"on_each_member's_sign": {"agree": 3, "disagree": 0}, "on_each_pair's_order": {"agree": 3, "disagree": 0}, "mean_difference": -0.167, "mean_absolute_difference_as_percent_of_the_mean_size": 13.0, "mean_absolute_difference_in_changes_between_members_as_percent_of_their_mean_size": 133.3}, "RPBE against r²SCAN+rVV10": {"on_each_member's_sign": {"agree": 3, "disagree": 0}, "on_each_pair's_order": {"agree": 3, "disagree": 0}, "mean_difference": -0.5, "mean_absolute_difference_as_percent_of_the_mean_size": 39.0, "mean_absolute_difference_in_changes_between_members_as_percent_of_their_mean_size": 122.2}}}]}